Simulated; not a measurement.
{"formula": "Ag10Si4O13", "space_group": "P-1", "property": "point defect", "of": {"defect": "interstitial Si"}, "method": {"name": "r²SCAN supercell at one k-point, searched from several starting structures in PBEsol, corrected for its size, and set against HSE06's band edges", "program": "VASP 6.6.1, with our DFT code for the band edges and the permittivity, and pydefect 0.10.1 for the correction"}, "notes": ["Charges from +4 to 0 were calculated, in a supercell of 108 atoms whose images lie 10.9 Å apart. There, at one mean-value k-point, away from Γ, VASP relaxed 18 defect structures with PBEsol, and then, with r²SCAN, the best at each charge that the defect held. A relaxation stops, often at its first step in the second functional, once it is predicted to gain under 4 meV more in the first or 8 meV in the second, and that gain is counted. One that runs out of steps may have up to 50 meV left. The size correction (after Kumagai and Oba) uses a static permittivity of 9.8 to 15.2 by axis.", "Only its likeliest places were calculated, so a lower one may have been missed. Only the nearest neighbours are listed, so longer bonds may be left out.", "The remaining notes are on the crystal's structure and ground state.", "r²SCAN puts Cu's and Ag's filled d levels too high, so such a compound's gap is typically 0.8 to 1.5 eV too narrow, and can close."], "caution": "Some of these results are doubtful; see the notes after them.", "structure": {"cell": {"a": 7.996, "b": 9.211, "c": 11.367, "alpha": 112.49, "beta": 98.25, "gamma": 101.56}, "sites": [["Ag", "2i", 0.0114, 0.1968, 0.076], ["Ag", "2i", 0.1231, 0.5983, 0.1341], ["Ag", "2i", 0.1678, 0.7192, 0.4202], ["Ag", "2i", 0.1539, 0.4058, 0.4205], ["Ag", "2i", 0.2131, 0.1654, 0.5626], ["Ag", "2i", 0.3208, 0.3695, 0.9295], ["Ag", "2i", 0.3049, 0.0693, 0.0606], ["Ag", "2i", 0.3836, 0.7673, 0.0431], ["Ag", "2i", 0.4269, 0.8691, 0.3282], ["Ag", "2i", 0.4297, 0.267, 0.4076], ["Si", "2i", 0.0716, 0.966, 0.2499], ["Si", "2i", 0.2159, 0.577, 0.7451], ["Si", "2i", 0.2637, 0.9106, 0.7344], ["Si", "2i", 0.4464, 0.5118, 0.2511], ["O", "2i", 0.0158, 0.791, 0.1226], ["O", "2i", 0.1093, -0.005, 0.7082], ["O", "2i", 0.1154, 0.4093, 0.6166], ["O", "2i", 0.1572, 0.7287, 0.7216], ["O", "2i", 0.1691, 0.5797, 0.8793], ["O", "2i", 0.1768, 0.1185, 0.2231], ["O", "2i", 0.1893, 0.9588, 0.376], ["O", "2i", 0.2745, 0.4215, 0.1271], ["O", "2i", 0.3675, 0.8872, 0.6208], ["O", "2i", 0.3894, 0.5578, 0.3892], ["O", "2i", 0.3914, 0.0143, 0.8809], ["O", "2i", 0.4311, 0.6176, 0.7606], ["O", "2i", 0.4318, 0.3268, 0.7556]], "relaxed_in": "r²SCAN", "starting_structure": "a measured one from the Crystallography Open Database"}, "values": {"stable_charges": null, "transition_levels": null, "formation_energy_with_fermi_level_at_valence_band_top_eV": null, "formation_energy_with_fermi_level_in_mid_gap_eV": null}, "ground_state": {"method": "r²SCAN", "program": "our DFT code", "energy_above_hull_meV_per_atom": 23, "magnetic_order": "none"}, "notes_on_the_results": {"notes": ["The band edges are HSE06's, by our DFT code, 1.6 eV apart. Aligned by the mean electrostatic potential, HSE06's valence-band top lies 0.77 eV below r²SCAN's, and its conduction-band bottom 0.21 eV above r²SCAN's, whose gap is 0.65 eV with the supercell's settings. Unless it is said below, a deep level stays put while those edges move, so its depth changes by that edge's shift.", "The defect's levels aren't settled, since at a charge of +4, +2 and 0 the whole cell rearranged. Started from the same rearrangement, the perfect supercell gains nothing that matters in PBEsol, so the rearrangement is the defect's own, and reaches too far for this cell.", "The study goes on without counting those runs of the defect, so none of the numbers below is settled. That leaves no calculated state at a charge of +4, though one there may be stable. It may lie far lower, so any formation energy below may be far too high, and any charge beyond those that were calculated is a guess. As the Fermi level rises through the gap, the defect's charge goes from +2 to +1, then 0. (+2/+1) is shallow: no deeper state of its electron was found, and a hydrogen-like model with a calculated band mass of 0.52 free-electron masses binds it by roughly 0.21 eV. (+1/0) isn't settled: at a charge of 0, a state that holds its electron may be missing. It isn't known whether the defect can turn negative.", "At a charge of +2, it has 4 O at 1.74 to 1.88 Å, and 2 O atoms have moved 1.2 to 1.3 Å off their sites.", "Formation energy, not settled: 6.38 eV with the Fermi level in mid-gap (4.75 eV at the valence-band top and 7.75 eV or less at the conduction-band bottom), with a chemical potential, counted from the element at 0 K, of −8.23 eV for Si, in equilibrium with solid SiO₂ from the Materials Project, solid Ag₄SiO₄ from the Materials Project and solid Ag₃O from the Materials Project. By these energies the crystal can't form from O₂ at 1000 K and 1 bar (−1.10 eV for O), so, of the growths that its competing phases allow, the one that needs the least of that gas is taken, whether or not it is the best. These energies put the crystal 23 meV per atom above its competing phases of other formulas, which is within the functional's error, so it is taken as level with them, which narrows the chemical potentials' range or fixes them.", "At a charge of +4, +2 and 0 at least one starting structure didn't settle, or rearranged the whole cell, and is left out.", "These further numbers aren't settled. States at a charge of +4, +2 and 0 aren't counted, since the whole cell rearranged. If they are counted, then by r²SCAN's own states, at +4, +2, +1 and 0, (+1/0) lies 2.97 eV inside the valence band, (+4/+2) lies 0.09 eV above the valence-band top and (+2/0) lies 0.26 eV below the conduction-band bottom. A level so far inside a band says little of the defect, since one of its two states is then far from the lowest at its charge. The formation energy in mid-gap is then 5.53 eV, under the conditions of growth that favour the defect most.", "The remaining notes are on the crystal's structure and ground state.", "The crystal's relaxation moved far from the starting structure."], "on_the_method": {"known_error": "This sort of defect wasn't checked systematically, but donors' levels deeper than 0.1 eV were 0.4 eV from measured ones on average, and anion vacancies' 0.6 eV; formation energies were 0.5 eV off for Schottky and Frenkel pairs, nearly all in halides, and a like calculation of neutral oxygen vacancies was 0.8 eV off."}}, "run_times": {"this_property": ["Our DFT code, r²SCAN single point (54 atoms, 18 k-points): 15 s on 16 vCPUs (AMD EPYC).", "Our DFT code, HSE06 single point with band energies (54 atoms, 12 k-points, bands at 1 k-point): 7.5 min on 32 vCPUs (AMD EPYC).", "Our DFT code, r²SCAN single point with band energies (54 atoms, 36 k-points, bands at 4 k-points): 28 s on 16 vCPUs (AMD EPYC).", "Our DFT code, r²SCAN DFPT Γ-point phonons, permittivity and Born charges with their ground state (54 atoms, 60 k-points, further k-points of its own for the field's response): 61 min on 16 vCPUs (AMD EPYC).", "pydefect, finite-size charge corrections, 17 runs: 2 to 3 s each on 4 vCPUs (Intel Xeon), summing to 35 s.", "Its runs, timed or not, include those on the perfect crystal, and any on an element, but not those behind its hull of competing phases."]}}